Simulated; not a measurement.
{"what": "The least recoil energy that knocks H off a surface, as in sputtering and in the ion step of plasma atomic layer etching", "surface": "Si(111), with one H on each top Si atom", "kick": "It's given to the H atom, along the outward normal.", "series": "Other records change the material, its ending, the modifier, its coverage, the kicked atoms or the angle.", "method": "Born–Oppenheimer molecular dynamics in plane-wave PAW DFT, with r²SCAN in VASP, a cutoff of 400 eV and no dipole correction. It has a shifted 2×2 mesh, Gaussian smearing of 0.08 eV, whose free energy it follows, and the PAW files H and Si.", "search": "The kicked atoms are given one common velocity, and the rest start still, at 0 K. Velocity Verlet moves them on VASP's forces, with no thermostat and a time step that keeps each move under about 0.1 Å. As bonds stretch, the electrons are solved again from spin-polarised starts, and a lower state is taken. A trial near the threshold then goes back to about where that state became the lower. The energy that it still gains is added to the outward motion of the kicked atoms and their ligands. A trial ends once the leading atom has turned back, or has come clear, with whatever it carries, by 2.5 Å more than the covalent radii's sum and at least 4 Å, or by 0.8 Å less once it's over the whole slab and pulled by under 0.2 eV/Å. One that does neither in 1.6 ps or 700 steps, or that nears the slab's next image, counts as not leaving. One that is clear counts as leaving if it has energy to spare. That is its kinetic energy along the normal, less the binding that remains and the numerical drift of the total energy, of which a hot molecule, or one with atoms that weren't kicked, is charged only its rise's share. The binding comes from the slab and the fragment calculated apart, each neutral and as it stands. Kicks are tried until one that takes it off and one that doesn't lie within 6%. That assumes that a stronger kick never does less, which can fail where the atom runs into others or can take them with it. Where that seemed likely, a weaker kick was tried too.", "limits": "This is one site and one direction, and counts only the first flight. What leaves is taken to be neutral, and the electrons stay in their lowest state that was found. Their total spin is free to change, which a real flight may be too quick for, and would then cost more. There are no vibrations, which would spread the threshold, and no spin–orbit coupling, which would lower it for a heavy open-shell atom. It isn't the ion energy at which sputtering begins, since an ion passes on only part of its energy, and that has to be turned outwards.", "check_against_measurements": "Three thresholds in r²SCAN were checked against electron-beam damage. A threshold's largest part is the energy to free an atom, which was checked by 24 elements' cohesive energies, without zero-point or spin–orbit terms. In r²SCAN those are a mean of 0.36 eV (6%) off, and the differences between elements 0.51 eV (25%), of which 94% have the right sign. The three thresholds meet the marks that were set beforehand, but those differences miss theirs, of 20%, so a comparison between elemental solids is rough. Its bonds to other elements weren't checked.", "slab": "H₁₈Si₅₄, over 115 Å². The slab was cut from the bulk crystal, with 3 bilayers and an H-capped back. The lowest bilayer and its H are held. Its lattice is r²SCAN+rVV10's, from our DFT code. Its free atoms were relaxed in r²SCAN in VASP, to a largest force of 0.03 eV/Å.", "threshold_in_r²SCAN": {"eV": 3.55, "between_eV": [3.452, 3.642], "found": "as the middle of those two kicks, to within 2.7%", "the_H_leaves_just_above_it_as": "H", "ratio_to_the_frozen_removal_energy": 1.01}, "the_kicked_atoms": {"about": "In r²SCAN, before the kick. Bonds are judged by distance, up to 1.25 times the covalent radii's sum, but none is counted between a compound's cations, and only one for an H on a non-metal. Bader's charges scatter by about 0.1 e between like atoms, and divide a bond between the host's own atoms unreliably.", "kicked_mass_Da": 1.0, "depth_of_the_H_under_the_highest_atom_Å": 0.0, "bonds_to_the_rest_Å": {"H–Si": [1.5]}, "Bader_charges_e": {"the_kicked_H": -0.61, "mean_of_the_atoms_that_hold_it": {"Si": 0.66}}, "the_slab's_gap_on_these_k_points_eV": 1.46}, "frozen_removal_energy": {"about": "The energy to take the kicked atoms far away with every atom frozen, theirs and the slab's, as single points on the r²SCAN structure. The slab and the free atoms are each neutral, and each the lowest that a few starting spins led to. The other methods start from r²SCAN's electronic states, and only rVV10 has long-range dispersion. Nothing relaxes, so it's more than a desorption energy.", "eV": {"r²SCAN": 3.51, "r²SCAN+rVV10": 3.52, "PBEsol": 3.51, "RPBE": 3.36, "HSE06": 3.5}, "the_methods": "agree that it costs energy", "spread_eV": 0.16, "spread_%_of_r²SCAN's": 4.6, "moments_in_r²SCAN_μB": {"free H": 1, "the slab that is left": 1.0}}, "trials_in_r²SCAN": [{"kick_eV": 3.452, "outcome": "the H turned back", "after_fs": 40, "steps_calculated": 33, "highest_rise_Å": 2.19, "gained_by_changes_of_spin_state_eV": 0.01, "drift_of_the_total_energy_%_of_the_kick": 0.0}, {"kick_eV": 3.642, "outcome": "H leaves", "after_fs": 21, "steps_calculated": 27, "highest_rise_Å": 2.36, "kinetic_energy_along_the_normal_eV": 0.17, "binding_that_remains_eV": 0.08, "spare_eV": 0.08, "gained_by_changes_of_spin_state_eV": 0.01, "drift_of_the_total_energy_%_of_the_kick": 0.1}, {"kick_eV": 5.208, "outcome": "H leaves", "after_fs": 10, "steps_calculated": 26, "highest_rise_Å": 2.32, "kinetic_energy_along_the_normal_eV": 1.77, "binding_that_remains_eV": 0.08, "spare_eV": 1.68, "gained_by_changes_of_spin_state_eV": 0.01, "drift_of_the_total_energy_%_of_the_kick": 0.1}], "the_slowest_flight_that_left": {"about": "In r²SCAN, after the kick of 3.642 eV. The rise, the kinetic energy and the pull are along the normal, for the centre of mass of the kicked atoms with any ligands that hung on them, less any that have broken away. Their moment is that within the PAW spheres, which hold only part of it.", "columns": ["fs", "rise_Å", "kinetic_energy_eV", "the_cell's_potential_energy_eV", "pull_back_eV_per_Å", "moment_μB"], "rows": [[2.16, 0.53, 2.5, 1.15, 2.93, 0.0], [5.06, 1.05, 1.1, 2.53, 2.3, 0.0], [9.53, 1.57, 0.48, 3.14, 0.73, 0.32], [14.91, 2.01, 0.25, 3.36, 0.34, 0.36]], "hardest_pull_eV_per_Å": 2.93, "at_a_rise_of_Å": 0.53, "as_H_comes_clear": {"angle_from_the_normal_deg": 0, "kinetic_energy_of_its_sideways_motion_eV": 0.0, "kinetic_energy_of_the_slab_eV": 0.03, "largest_move_of_an_atom_of_the_slab_Å": 0.07}}, "least_energy_of_a_particle_that_could_give_the_kick": {"about": "By the kinematics of one elastic head-on collision, from the r²SCAN threshold. They hold only for one direct hit from behind the atom, as by an electron that has crossed a thin foil, and aren't thresholds for a plasma's ions.", "an_ion_eV": {"He": 5.52, "Ne": 19.6, "Ar": 36.9, "Kr": 75.5, "Xe": 117.0}, "an_electron_keV": 1.63}, "tests_of_the_method": {"The frozen removal energy in r²SCAN on a Γ-centred 3×3 mesh": {"eV": 3.51, "difference_eV": 0.0, "difference_%": 0.0}, "The frozen removal energy in r²SCAN with harder or semicore PAW files at 600 eV": {"eV": 3.5, "difference_eV": 0.0, "difference_%": -0.1}}, "structure": {"about": "In Å, with atoms counted from 0.", "cell": [[11.531, 0.0, 0.0], [-5.766, 9.986, 0.0], [0.0, 0.0, 24.0]], "symbols": ["Si", "Si", "Si", "Si", "Si", "Si", "Si", "Si", "Si", "Si", "Si", "Si", "Si", "Si", "Si", "Si", "Si", "Si", "Si", "Si", "Si", "Si", "Si", "Si", "Si", "Si", "Si", "Si", "Si", "Si", "Si", "Si", "Si", "Si", "Si", "Si", "Si", "Si", "Si", "Si", "Si", "Si", "Si", "Si", "Si", "Si", "Si", "Si", "Si", "Si", "Si", "Si", "Si", "Si", "H", "H", "H", "H", "H", "H", "H", "H", "H", "H", "H", "H", "H", "H", "H", "H", "H", "H"], "positions": [[1.922, 7.767, 3.496], [5.766, 1.11, 3.496], [3.844, 4.438, 3.496], [5.766, 7.767, 3.496], [9.609, 1.11, 3.496], [7.687, 4.438, 3.496], [-1.922, 7.767, 3.496], [1.922, 1.11, 3.496], [0.0, 4.438, 3.496], [0.0, 6.658, 4.28], [3.844, 0.0, 4.28], [1.922, 3.329, 4.28], [3.844, 6.658, 4.28], [7.687, 0.0, 4.28], [5.766, 3.329, 4.28], [-3.844, 6.658, 4.28], [0.0, 0.0, 4.28], [-1.922, 3.329, 4.28], [3.843, 6.658, 6.629], [7.687, 0.0, 6.629], [5.765, 3.329, 6.629], [-3.844, 6.657, 6.629], [-5.766, 9.986, 6.629], [-1.922, 3.329, 6.629], [0.0, 6.657, 6.629], [3.844, 0.0, 6.629], [1.922, 3.329, 6.629], [1.922, 5.548, 7.415], [0.0, 8.876, 7.415], [3.844, 2.219, 7.416], [5.765, 5.548, 7.415], [3.843, 8.877, 7.416], [7.687, 2.219, 7.415], [-1.922, 5.548, 7.416], [-3.844, 8.877, 7.415], [0.0, 2.219, 7.415], [5.765, 5.548, 9.766], [3.844, 8.877, 9.767], [7.687, 2.219, 9.766], [-1.922, 5.548, 9.767], [-3.844, 8.877, 9.766], [0.0, 2.219, 9.766], [1.922, 5.548, 9.767], [0.0, 8.876, 9.766], [3.844, 2.219, 9.767], [3.844, 4.438, 10.528], [1.922, 7.767, 10.528], [5.765, 1.109, 10.528], [7.686, 4.438, 10.528], [5.765, 7.767, 10.528], [9.609, 1.11, 10.528], [0.0, 4.438, 10.528], [-1.922, 7.767, 10.528], [1.921, 1.11, 10.528], [1.922, 7.767, 2.0], [5.766, 1.11, 2.0], [3.844, 4.438, 2.0], [5.766, 7.767, 2.0], [9.609, 1.11, 2.0], [7.687, 4.438, 2.0], [-1.922, 7.767, 2.0], [1.922, 1.11, 2.0], [0.0, 4.438, 2.0], [3.844, 4.439, 12.024], [1.921, 7.767, 12.024], [5.766, 1.108, 12.023], [7.685, 4.438, 12.023], [5.766, 7.766, 12.023], [9.609, 1.11, 12.024], [0.0, 4.437, 12.024], [-1.922, 7.768, 12.024], [1.921, 1.11, 12.024]], "held_atoms": [0, 1, 2, 3, 4, 5, 6, 7, 8, 9, 10, 11, 12, 13, 14, 15, 16, 17, 54, 55, 56, 57, 58, 59, 60, 61, 62], "kicked_atoms": [63], "direction_of_the_kick": [0, 0, 1], "moves_of_over_0.2_Å_by_the_end_of_the_trial_at_3.642_eV": {"H 63": [0.0, 0.0, 2.36]}}, "run_times": ["r²SCAN relaxation in VASP (72 atoms): 165 s on 32 vCPUs (AMD EPYC).", "single point in VASP (r²SCAN), 8 runs (71 to 72 atoms): 54 to 457 s each on 32 vCPUs (AMD EPYC, Intel Xeon).", "single points of a free atom or molecule in VASP, in several spin states (r²SCAN), 2 runs (1 atoms): 19 to 30 s each on 16 vCPUs (AMD EPYC, Intel Xeon).", "a leg of a r²SCAN trajectory in VASP, 3 runs (72 atoms): 1,153 to 2,515 s each on 32 vCPUs (AMD EPYC, Intel Xeon).", "single points in VASP (r²SCAN, r²SCAN+rVV10, PBEsol, RPBE), 2 runs (71 to 72 atoms): 123 to 194 s each on 32 vCPUs (AMD EPYC, Intel Xeon).", "single points of a free atom or molecule in VASP, in several spin states (r²SCAN, r²SCAN+rVV10, PBEsol, RPBE) (1 atoms): 44 s on 16 vCPUs (Intel Xeon).", "r²SCAN single point in VASP, with Bader's charges by critic2 (72 atoms): 97 s on 32 vCPUs (AMD EPYC).", "single points in VASP (r²SCAN, HSE06), 2 runs (71 to 72 atoms): 644 to 968 s each on 32 vCPUs (AMD EPYC).", "single points of a free atom or molecule in VASP, in several spin states (r²SCAN, HSE06) (1 atoms): 64 s on 16 vCPUs (AMD EPYC)."]}